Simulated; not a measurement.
{"formula": "CaSn(PO4)2", "space_group": "C2/m", "property": "elastic stiffness", "method": {"name": "r²SCAN, from the stresses under strains of about 1% with the atoms relaxed, at 0 K", "program": "dft", "known_error": "In our tests of r²SCAN on semiconductors and insulators without moments, the bulk modulus was typically 6% from the measured one (167 crystals), and the shear modulus 4%, mostly too high (57)."}, "notes": ["The constants are the independent ones, in Voigt's notation, with x along a and y in the plane of a and b.", "The first three moduli are a polycrystal's, as Hill's means of Reuss's and Voigt's bounds, and they give the sound speeds and the Debye temperature. The hydrostatic bulk modulus is a single crystal's, in the limit of zero pressure. The minimum conductivity is Cahill's estimate of what vibrations alone would carry in the same solid fully disordered, at high temperature, and isn't the crystal's.", "An elastically stable crystal can still have unstable vibrations.", "The values leave out spin–orbit coupling.", "The remaining notes are on the crystal's structure and ground state.", "The gap in r²SCAN is typically 20 to 30% too narrow, by our tests."], "structure": {"cell": {"a": 7.995, "b": 5.278, "c": 7.177, "beta": 91.45}, "sites": [["Ca", "2a", 0, 0, 0], ["Sn", "2c", 0, 0, 0.5], ["P", "4i", 0.3613, 0, 0.7274], ["O", "4i", 0.247, 0, 0.5527], ["O", "4i", 0.2791, 0, 0.9124], ["O", "8j", 0.0257, 0.2588, 0.2861]], "relaxed_in": "r²SCAN", "starting_structure": "a calculated one, made by putting other elements into a structure from the Materials Project or the Crystallography Open Database and relaxing it with the learned potential PET-OMat"}, "values": {"bulk_modulus_GPa": 77.8, "shear_modulus_GPa": 52.9, "young_modulus_GPa": 129, "poisson_ratio": 0.22, "elastically_stable": true, "elastic_constants_GPa": {"C11": 121, "C12": 52.3, "C13": 32.2, "C22": 242, "C23": 64.8, "C33": 127, "C44": 67.8, "C55": 52.0, "C66": 45.5, "C15": -25.9, "C25": -19.8, "C35": -14.6, "C46": -11.9}, "density_g_per_cm3": 3.83, "hydrostatic_bulk_modulus_GPa": 67.9, "bulk_modulus_bounds_GPa": [67.9, 87.6], "shear_modulus_bounds_GPa": [50.1, 55.8], "universal_anisotropy_index": 0.86, "bulk_over_shear_modulus": 1.47, "young_moduli_along_x_y_z_GPa": [98.1, 197, 106], "linear_compressibilities_along_x_y_z_per_TPa": [7.35, 1.43, 5.94], "longitudinal_sound_speed_km_per_s": 6.23, "transverse_sound_speed_km_per_s": 3.72, "mean_sound_speed_km_per_s": 4.12, "debye_temperature_K": 527, "minimum_lattice_thermal_conductivity_W_per_m_K": 1.4}, "ground_state": {"method": "r²SCAN", "program": "dft", "energy_above_hull_meV_per_atom": 2, "magnetic_order": "none"}, "run_times": {"this_property": ["r²SCAN relaxation in a fixed cell for the elastic constants, 9 runs (12 atoms, 128 k-points): from 8 s (2 steps) to 21 s (6 steps) on 16 vCPUs (AMD EPYC), summing to 2.0 min."]}}